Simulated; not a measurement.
{"formula": "Ca2NbN3", "space_group": "C2/c", "property": "surface energy and band edges", "of": {"face": "(1 1 -1)", "termination": "half a plane of Ca2N2, with CaNb at 1.43 Å beneath it as cut"}, "method": {"name": "r²SCAN on a slab, with HSE06 for the band edges that are marked so", "program": "dft", "known_error": "In our tests on ten faces, ionisation energies were on average 0.4 eV off in HSE06 and 0.8 in r²SCAN, and up to 1.1 and 1.7 too low (MgO), and seven faces' affinities 0.3 and 0.4 eV off on average, and up to 0.9 and 1.2; the surface energy is untested."}, "notes": ["The cut leaves half of one plane on each side, and a face that ends in a whole plane can have very different values.", "The cut breaks 14.4 Ca–N (2.40 to 2.48 Å) and 4.8 Nb–N (2.21 Å) bonds per nm², for the two new faces together.", "The slab is bare and stoichiometric. A learned potential (PET-OMat) chose its cut and starting positions, from which r²SCAN relaxed it, with its middle held. A reconstruction may have been missed.", "The remaining notes are on the crystal's structure and ground state.", "The gap in r²SCAN is typically 20 to 30% too narrow, by our tests."], "caution": "The crystal's structure or ground state is in some doubt; see the notes after the results.", "structure": {"cell": {"a": 10.343, "b": 6.724, "c": 5.949, "beta": 116.94}, "sites": [["Ca", "8f", 0.1672, 0.0837, 0.0798], ["Nb", "4e", 0, 0.4195, 0.25], ["N", "4e", 0, 0.1332, 0.25], ["N", "8f", 0.1416, 0.4385, 0.0617]], "relaxed_in": "r²SCAN", "starting_structure": "a guess, made by putting other elements into another crystal's structure, and relaxing or resizing it with learned potentials", "slab": {"atoms": 60, "thickness_A": 22.2, "surface_cell": {"a": 6.17, "b": 6.75, "gamma": 87.9}}}, "values": {"surface_energy_J_per_m2": 1.09, "ionisation_energy_eV": 3.09, "electron_affinity_eV": 1.65, "ionisation_energy_hse06_eV": 3.42, "electron_affinity_hse06_eV": 1.37, "gap_at_face_eV": 1.44, "tensile_surface_stress_averaged_over_directions_N_per_m": -0.3, "outer_atoms_move_out_from_slab_middle_A": {"N": -0.18, "Ca": -0.14}}, "ground_state": {"method": "r²SCAN", "program": "dft", "energy_above_hull_meV_per_atom": 17, "magnetic_order": "none"}, "notes_on_the_results": {"notes": ["Another cut of this face gives 1.09 J/m².", "The remaining notes are on the crystal's structure and ground state.", "The crystal lies 17 meV per atom above another structure of this formula, one from our own calculations in space group Cc."]}, "run_times": {"this_property": ["The learned potential PET-OMat, first guess at the structure, which DFT may not use (12 atoms): 10 s on 4 vCPUs (AMD EPYC).", "The learned potential PET-OMat, screening and relaxations of candidate slabs, 3 runs (at most 128 atoms): from 51 s (1 face) to 6.8 min (13 faces) on 16 vCPUs (AMD EPYC), summing to 8.7 min.", "r²SCAN relaxation in a fixed cell, 8 runs (9 k-points, cell with vacuum): from 11 s (24 atoms, 7 steps) to 30 s (60 atoms, 6 steps) on 16 vCPUs (AMD EPYC), summing to 2.6 min.", "r²SCAN single point, 8 runs (cell with vacuum): from 9 s (24 atoms, 16 k-points) to 24 s (60 atoms, 12 k-points) on 16 vCPUs (AMD EPYC), summing to 2.2 min.", "r²SCAN single point, 7 runs: from 6 s (12 atoms, 54 k-points) to 21 s (36 atoms, 4 k-points, cell with vacuum) on 4 vCPUs (AMD EPYC), summing to 1.7 min.", "r²SCAN single point with band energies, 4 runs (cell with vacuum): from 43 s (60 atoms, 12 k-points, bands at 20 k-points) to 55 s (36 atoms, 16 k-points, bands at 29 k-points) on 16 vCPUs (AMD EPYC), summing to 3.1 min.", "r²SCAN single point with band energies, 2 runs (12 atoms, bands at 1 k-point): 7 s (36 k-points) and 9 s (80 k-points) on 4 vCPUs (AMD EPYC).", "HSE06 single point with band energies (12 atoms, 80 k-points, bands at 1 k-point): 21 s on 16 vCPUs (AMD EPYC).", "HSE06 single point, 4 runs (cell with vacuum): from 20 s to 38 s (both of those: 36 atoms, 4 k-points) on 16 vCPUs (AMD EPYC), summing to 1.8 min.", "Together these used 5.1 vCPU-hours.", "These runs were for 4 cuts of its faces together."]}}